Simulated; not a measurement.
{"title": "Selective deposition: a molecule's loss from a full layer of CF₃COOH [trifluoroacetic acid] on bare Cu(111), by H₂ [hydrogen]", "notation": "A star marks what is bound to the surface. Where an atom or a bond is called the face's, it may be the layer's.", "scope": "Only a few sorts of loss were searched, and “the by-product” is whatever leaves the layer. The co-reactant has to react within the layer. Any that splits elsewhere on the metal and diffuses in is left out. No other isomer of what leaves was searched.", "series": [{"series": "Selective deposition: a molecule's loss from a layer of CF₃COOH [trifluoroacetic acid] on each surface, by H₂ [hydrogen]", "what_changes": "the surface"}, {"series": "Selective deposition: a molecule's loss from a layer of each inhibitor on bare Cu(111), by H₂ [hydrogen]", "what_changes": "the inhibitor"}, {"series": "Selective deposition: a molecule's loss from a layer of CF₃COOH [trifluoroacetic acid] on bare Cu(111), by each co-reactant", "what_changes": "the co-reactant"}], "method": {"slab": "The slab was cut from the bulk crystal, with 4 atomic layers. The lowest 2 are held at the bulk's places. Its pattern was then repeated in a wider cell. It carries a layer of C₂O₂F₃ from CF₃COOH, held by O–Cu bonds (CF₃COOH → C₂O₂F₃* + ½ H₂), with 9 in the cell, or 6.1 per nm². Learned potentials proposed that packing, and it's full by our own criterion. For each sort of loss up to three molecules were tried, from the half that the potential finds better held (or the nearest pairs, for a disulfide), and the easiest is given. A weaker one may go sooner, and the last ones later. For this record DFT relaxed all but the 54 held atoms of the slab's 171 (Cu₁₀₈C₁₈O₁₈F₂₇), in a periodic cell of 13.08 by 13.08 Å at 120° (1.48 nm²) that is 27.5 Å high.", "dft": "Plane-wave PAW DFT, with a cutoff of 570 eV (around which the plane waves fade out), a 2×2 mesh of k-points shifted from Γ by 0.5 and 0.5 of a step, Gaussian smearing of 0.2 eV and a dipole correction. Each gas is one molecule in a box, at the same cutoff. Structures were converged on r²SCAN+rVV10's own forces, to 0.03 eV/Å unless a doubt says otherwise, by our optimiser, in which a learned potential only chooses the next point. Each energy is then a single point with a search for lower electronic states, magnetic ones included. The values in optB88-vdW, rev-vdW-DF2 and RPBE are such single points on r²SCAN+rVV10's structures, and not those methods' own minima or saddles. RPBE has no dispersion term, so can put a state that dispersion binds, as it does a large adsorbed molecule, far too high.", "search_for_poses": "The bound state is the lowest unreacted one that the searches for reactions met, so only places near the reacting sites were tried.", "search_for_reactions": "The sorts of reaction were chosen by rule, from the molecule's groups and the face's sites. Each was searched with the potential PET-MAD (PET-MAD-S 1.6, learned from r²SCAN without spin), with D3(BJ) added, from many docked starts at a few sites of each kind, by climbing from half-made bonds and by driving them. DFT followed the likeliest paths of the likeliest sorts, going by their tops and by how firmly their products are held. A product is its own path's, and a lower one may lie at another site. A saddle has a negative curvature in DFT, and was followed down on both sides. No barrier was searched for between the gas, the bound state and a path's own start. A lower path, or another reaction altogether, may exist.", "warnings": "The optimiser's points go through the program's interface for dynamics, which can warn of a trajectory's energy whenever the search jumps to an unrelated structure. A real change of electronic state at a given structure shows against its single point, and is then listed as a doubt.", "states": "All of these are r²SCAN+rVV10's, unless a key names another method. An atom's number is its place in the cell, and a bonded neighbour is any atom within about 1.3 times the sum of the covalent radii, which at a saddle can be a mere contact. Energies count from the surface before the step, with any arriving gas far away. An imaginary wavenumber is from DFT's curvature along a direction that the optimiser's model gave, so its size is a lower limit. Where a molecule has no bound empty level, its LUMO is a state of its box. A d band's centre is taken from 10 eV below the Fermi level to 5 eV above. The dipole is the whole cell's, and is positive where its positive end is on top. Lists of vibrations hold the other atoms still, and so can give a smaller imaginary one. Positions are those of the molecule and the atoms that hold it, with the vacuum along +z."}, "known_errors": ["This method's transition states missed our check against measurements: r²SCAN+rVV10 put 18 of 19, mostly of small molecules on silicon and metals, lower against the gas than experiments do, and was off by 0.38 eV on average (76% of their mean size, or 3.7 decades in a rate at 250 °C), and rev-vdW-DF2 by 0.30 eV (59%). A second check judged r²SCAN+rVV10's mean errors by pass marks that we fixed beforehand. Its measurements are mostly of small molecules, and its desorptions mostly of weakly bound ones, near 200 K. The 55 free-energy barriers to desorption from metals were 22% off, mostly too high, which passes, but is no better than guessing one value for all (rev-vdW-DF2 was 30% off, mostly too low, and misses). Without Au and Ag r²SCAN+rVV10's error is 32%, which would miss. The 31 on bare oxides and graphite were 18% off, which passes (rev-vdW-DF2 was 29% off, and misses). The 20 prefactors of desorption were 1.5 decades off, mostly too high, which only just passes, but is no better than guessing one value for all. The 16 free-energy barriers to a first reaction on metals were 26% off, mostly too low, which misses (rev-vdW-DF2 was 26% off, mostly too low, and misses). The 14 free-energy barriers to a layer's decomposition on metals were 51% off, mostly too high, which misses, and is no better than guessing one value for all (rev-vdW-DF2 was 50% off, and misses). The worst was four times too high, in a perfect layer that left its fragments no free site, and 3 more layers gave no value. The 10 chances that a precursor reacts at a collision were 4.2 decades off, too high in 8, which misses, and is no better than guessing one value for all (rev-vdW-DF2 was 4.0 decades off, too high in 8, and misses). About half of those references are our estimates from the dose that saturates a face, whereas the calculation is for its best site. The 12 chances that H₂ or CH₄ reacts at a collision with a metal were 1.6 decades off, too high in 12, which passes (rev-vdW-DF2 was 1.0 decades off, too high in 10, and passes). The 43 full layers' densities were 27% off, which misses. On metals the outcome was right for 42 of 43 molecules that react on heating, and 18 of 27 that leave whole, which misses. Another 5 of its slowest cases hadn't ended. No rate was checked for a precursor of Mo, Ru or Hf, on a native oxide, or for any precursor on a layer.", "Outside the rates, energies are electronic ones, extrapolated to no smearing, with no zero-point, thermal or entropy terms and no spin–orbit coupling. They hold for this slab and coverage, and the slab's size wasn't varied for this case.", "The layer is one small, perfect patch, and its neighbours' rearranging adds noise to every energy. A molecule beside a gap, a step or an earlier loss may go much sooner. One that has made further bonds to the face or to its neighbours, which this layer leaves out, may go much later.", "These are calculated steps on ideal slabs, and no forecast of whether or where a film grows, even where the methods agree. A rule that we built on such steps called 22 of 50 published cases of selective deposition rightly (44%), where always saying “no selectivity” gets 25."], "binding": {"value": {"quantity": "adsorption energy, which is negative where it binds. With its sign turned it's the barrier to desorption, if none lies in the way of adsorption"}, "held_by": "no bond or hydrogen bond, going by distances", "shortest_distances_Å": {"its H to the face's Cu": 1.78}, "its_most_stretched_bond": "H–H, by 5%", "states": {"the surface alone": {"bonded_neighbours_Å": {"Cu91": "9 Cu at 2.41 to 2.54"}, "bader_charges_e": {"Cu91": 0.08}, "work_function_eV": 6.32, "d_band_centres_from_the_fermi_level_eV": {"Cu91": -2.63}, "dipole_e_Å": -1.14}, "the free molecule": {"bonded_neighbours_Å": {"H172": "H173 0.74", "H173": "H172 0.74"}, "bader_charges_e": {"H172": 0.0, "H173": 0.0}, "homo_lumo_gap_eV": {"r²SCAN+rVV10": 10.91}}, "the bound molecule": {"bonded_neighbours_Å": {"Cu91": "H172 1.78, H173 1.79, 9 Cu at 2.44 to 2.58", "H172": "H173 0.78, Cu91 1.78", "H173": "H172 0.78, Cu91 1.79"}, "bader_charges_e": {"Cu91": 0.12, "H172": 0.03, "H173": 0.04, "sum over the atoms from the gas": 0.07}, "work_function_eV": 6.26, "dipole_e_Å": -1.09}}, "vibrations": {"method": "r²SCAN+rVV10, harmonic, with imaginary wavenumbers written as negative", "moving_atoms": "H2", "zero_point_energy_less_the_reactants_eV": 0.16, "wavenumbers_per_cm": [3848, 1023, 749, 652, 470, 345]}, "positions_Å": "Cu91 2.83 -0.03 12.11; H172 2.84 -0.42 13.85; H173 2.87 0.36 13.86"}, "reactions": [{"sort": "the group's replacement by the co-reactant", "equation": "C₂F₃O₂* + H₂ → CF₃COOH + H*", "reacting_bonds": {"where_the_path's_search_began": "at a Cu atom bonded to nine Cu, for the second molecule that was tried", "bonds_to_form": ["H173–O109"], "bonds_to_break": ["H172–H173"], "pairs_that_the_search_drew_together": ["H172–Cu91"], "bonds_free_to_break_or_stay": ["O109–Cu92", "O109–Cu96", "O111–Cu97"]}, "outcome": "One saddle was found on the path.", "values": [{"quantity": "barrier, from the bound molecule to the highest saddle"}, {"quantity": "energy of the highest saddle, from the reactants apart", "eV": {"optB88-vdW": 0.75, "rev-vdW-DF2": 0.7, "RPBE": 1.04}}, {"quantity": "reaction energy with all the products on the surface, from the reactants apart", "eV": {"r²SCAN+rVV10": -0.11, "optB88-vdW": -0.01, "rev-vdW-DF2": -0.07, "RPBE": 0.12}, "agreement": "The slab's 3 methods with dispersion agree on the sign, and span 0.10 eV, or 91% of r²SCAN+rVV10's value. RPBE, without dispersion, has the opposite sign to r²SCAN+rVV10."}, {"quantity": "reaction energy with the by-product in the gas, from the reactants apart", "eV": {"r²SCAN+rVV10": 0.8, "optB88-vdW": 0.71, "rev-vdW-DF2": 0.37, "RPBE": -1.32}, "agreement": "The slab's 3 methods with dispersion agree on the sign, and span 0.43 eV, or 54% of r²SCAN+rVV10's value. RPBE, without dispersion, has the opposite sign to r²SCAN+rVV10."}, {"quantity": "desorption energy of the by-product, which includes the surface's relaxation afterwards, with no barrier searched for"}], "states": [{"state": "the path's start", "is": "a minimum", "energy_eV": 0.0, "lengths_Å": {"H173–O109": 2.19, "H172–H173": 0.78, "H172–Cu91": 1.78, "O109–Cu92": 1.95, "O109–Cu96": 2.94, "O111–Cu97": 1.99}, "other_bonds_since_the_reactants": "Cu91–H173 formed"}, {"state": "the saddle", "is": "a saddle", "lengths_Å": {"H173–O109": 1.09, "H172–H173": 1.22, "H172–Cu91": 1.56, "O109–Cu92": 2.1, "O109–Cu96": 2.92, "O111–Cu97": 2.11}, "angles_deg": {"H172–H173–O109": 154, "Cu92–O109–H173": 97, "Cu96–O109–H173": 75}, "imaginary_wavenumber_per_cm": 593, "bonded_neighbours_Å": {"Cu91": "H172 1.56, 9 Cu at 2.46 to 2.56", "Cu92": "O109 2.10, 9 Cu at 2.44 to 2.54", "Cu96": "9 Cu at 2.43 to 2.57", "Cu97": "O111 2.11, 9 Cu at 2.50 to 2.57", "O109": "H173 1.09, C110 1.31, Cu92 2.10", "O111": "C110 1.21, Cu97 2.11", "H172": "Cu91 1.56", "H173": "O109 1.09"}, "bader_charges_e": {"Cu91": 0.07, "Cu92": 0.18, "Cu96": 0.07, "Cu97": 0.19, "O109": -1.2, "O111": -1.17, "H172": -0.3, "H173": 0.57}, "work_function_eV": 6.17, "dipole_e_Å": -1.02}, {"state": "the path's end", "is": "a minimum", "energy_eV": -0.11, "lengths_Å": {"H173–O109": 0.99, "H172–H173": 3.02, "H172–Cu91": 1.63, "O109–Cu92": 2.23, "O109–Cu96": 3.13, "O111–Cu97": 2.14}, "bonded_neighbours_Å": {"Cu91": "H172 1.63, 9 Cu at 2.42 to 2.56", "Cu92": "O109 2.23, 9 Cu at 2.46 to 2.54", "Cu96": "H172 1.66, 9 Cu at 2.43 to 2.54", "Cu97": "O111 2.14, 9 Cu at 2.50 to 2.55", "O109": "H173 0.99, C110 1.32, Cu92 2.23", "O111": "C110 1.21, Cu97 2.14", "H172": "Cu91 1.63, Cu96 1.66, Cu95 1.81", "H173": "O109 0.99"}, "bader_charges_e": {"Cu91": 0.11, "Cu92": 0.15, "Cu96": 0.12, "Cu97": 0.17, "O109": -1.22, "O111": -1.18, "H172": -0.26, "H173": 0.68}, "work_function_eV": 5.96, "dipole_e_Å": -0.84, "other_bonds_since_the_reactants": "Cu95–H172 and Cu96–H172 formed"}, {"state": "the surface after the step", "is": "a minimum", "lengths_Å": {"H172–Cu91": 1.74}, "bonded_neighbours_Å": {"Cu91": "H172 1.74, 9 Cu at 2.46 to 2.56", "Cu92": "H172 1.72, 9 Cu at 2.44 to 2.56", "Cu96": "H172 1.71, 9 Cu at 2.44 to 2.55", "Cu97": "9 Cu at 2.45 to 2.52", "H172": "Cu96 1.71, Cu92 1.72, Cu91 1.74"}, "bader_charges_e": {"Cu91": 0.14, "Cu92": 0.15, "Cu96": 0.15, "Cu97": 0.04, "H172": -0.27}, "work_function_eV": 6.29, "dipole_e_Å": -1.11, "other_bonds_since_the_reactants": "Cu92–H172 and Cu96–H172 formed"}, {"state": "the leaving gas", "is": "a molecule of C₂HO₂F₃", "lengths_Å": {"H173–O109": 0.97}, "bonded_neighbours_Å": {"O109": "H173 0.97, C110 1.34", "O111": "C110 1.19", "H173": "O109 0.97"}, "bader_charges_e": {"O109": -1.14, "O111": -1.18, "H173": 0.61}, "homo_lumo_gap_eV": {"r²SCAN+rVV10": 5.75}}], "vibrations_at_its_top": {"method": "r²SCAN+rVV10, harmonic, with imaginary wavenumbers written as negative", "moving_atoms": "C2H2F3O2", "zero_point_energy_less_the_reactants_eV": 0.09, "wavenumbers_per_cm": [2017, 1720, 1415, 1332, 1241, 1185, 1156, 1133, 970, 838, 759, 730, 607, 522, 460, 433, 361, 293, 279, 211, 165, 132, 121, 103, 99, 87, -601]}, "positions_Å": {"the saddle": "Cu91 2.91 -0.04 12.12; Cu92 5.10 1.23 12.09; Cu96 5.05 -1.29 12.03; Cu97 7.28 -0.02 12.20; O109 5.08 0.74 14.13; C110 6.09 0.24 14.81; O111 7.16 0.00 14.30; C112 5.77 -0.06 16.29; F113 6.87 -0.19 17.01; F114 5.02 0.90 16.81; F115 5.07 -1.20 16.32; H172 3.09 -0.19 13.66; H173 4.08 0.31 14.16", "the surface after the step": "Cu91 2.93 -0.03 12.12; Cu92 5.07 1.20 12.13; Cu96 5.07 -1.24 12.13; Cu97 7.27 -0.01 12.06; H172 4.36 -0.03 13.10"}}], "run_times": ["r²SCAN+rVV10 relaxation, with the learned potential PET-MAD choosing the steps, 6 runs (165 to 173 atoms): 181 to 717 s each on 16 vCPUs (AMD EPYC, Intel Xeon).", "r²SCAN+rVV10 single point, with a search for lower electronic states, 9 runs (165 to 173 atoms): 1,470 to 5,970 s each on 16 vCPUs (AMD EPYC, Intel Xeon).", "r²SCAN+rVV10 relaxation of a molecule in the DFT code, with the learned potential PET-MAD choosing the steps, 2 runs (2 to 8 atoms): 11 to 76 s each on 8 vCPUs (AMD EPYC, Intel Xeon).", "r²SCAN+rVV10 single point of a molecule in the DFT code, with a search for lower electronic states, 2 runs (2 to 8 atoms): 14 to 98 s each on 8 vCPUs (AMD EPYC, Intel Xeon).", "search for the step's paths with the learned potential PET-MAD and D3(BJ) (173 atoms): 6,493 s on 32 vCPUs (AMD EPYC).", "r²SCAN+rVV10 search for saddles and their ends in the DFT code, with the learned potential PET-MAD choosing the steps (173 atoms): 7,919 s on 16 vCPUs (Intel Xeon).", "anneals by molecular dynamics, and relaxations with a learned potential, and not DFT (165 atoms): 59 s on one shared H100.", "rev-vdW-DF2 single point of a molecule in the DFT code, with a search for lower electronic states, 2 runs (2 to 8 atoms): 11 to 17 s each on 8 vCPUs (AMD EPYC).", "optB88-vdW single point of a molecule in the DFT code, with a search for lower electronic states, 2 runs (2 to 8 atoms): 9 to 23 s each on 8 vCPUs (AMD EPYC).", "RPBE single point of a molecule in the DFT code, with a search for lower electronic states, 2 runs (2 to 8 atoms): 6 to 14 s each on 8 vCPUs (AMD EPYC).", "rev-vdW-DF2 single point, with a search for lower electronic states (171 atoms): 973 s on 16 vCPUs (AMD EPYC).", "optB88-vdW single point, with a search for lower electronic states (171 atoms): 2,134 s on 16 vCPUs (Intel Xeon).", "RPBE single point, with a search for lower electronic states (171 atoms): 1,863 s on 16 vCPUs (Intel Xeon).", "rev-vdW-DF2 single points on 4 structures in the DFT code, with a search for lower electronic states (173 atoms): 5,299 s on 16 vCPUs (Intel Xeon).", "optB88-vdW single points on 4 structures in the DFT code, with a search for lower electronic states (173 atoms): 3,224 s on 16 vCPUs (AMD EPYC).", "RPBE single points on 4 structures in the DFT code, with a search for lower electronic states (173 atoms): 4,831 s on 16 vCPUs (Intel Xeon).", "r²SCAN+rVV10 force constants by finite differences in the DFT code, 6 runs (165 to 173 atoms): 720 to 16,181 s each on 16 vCPUs (Intel Xeon).", "r²SCAN+rVV10 force constants by finite differences in the DFT code, 2 runs (2 to 8 atoms): 23 to 579 s each on 8 vCPUs (AMD EPYC, Intel Xeon)."]}